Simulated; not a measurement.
{"formula": "Sr4CuAgN2", "space_group": "Amm2", "property": "relaxed structure and formation energy", "method": {"name": "r²SCAN", "program": "dft", "known_error": "On compounds other than oxides and halides in our tests, it missed measured formation enthalpies by 0.06 eV per atom and volumes by 1.6% on average. Its competing phases and elements may have used any of our builds. Put on one zero, their energies agreed within 0.13 meV per atom in nine of ten, but about one magnetic run in fifty ended in another state."}, "notes": ["A learned potential took the relaxation's first steps, and DFT finished it. No distortion of lower symmetry was looked for, except any that an order of spins or orbitals brings, so the crystal may be unstable against one.", "The hull is built from a list of measured and predicted phases of these elements, in the same method. Most of those were relaxed by a learned potential and then loosely by DFT, which in a few left the potential's cell as it was.", "In our tests the cohesive energies of 22 transition metals missed by 0.4 eV per atom on average, and a compound carries its elements' errors in proportion.", "A label such as Sr1 counts that element's sites, in the structure's order.", "The formation energy is relative to fcc Sr (ferromagnetic in r²SCAN, unlike the real metal; the moments lower that metal by about 8 meV per Sr atom), fcc Cu, fcc Ag and N₂ molecules.", "Our list of phases has no other structure of this formula, so none was compared."], "caution": "Some of these results are doubtful; see the notes after them.", "structure": {"cell": {"a": 5.181, "b": 3.794, "c": 19.274}, "sites": [["Sr", "2a", 0, 0, 0], ["Sr", "2a", 0, 0, 0.1832], ["Sr", "2b", 0.5, 0, 0.3878], ["Sr", "2b", 0.5, 0, 0.5703], ["Cu", "2a", 0, 0, 0.8149], ["Ag", "2b", 0.5, 0, 0.7537], ["N", "2a", 0, 0, 0.593], ["N", "2b", 0.5, 0, 0.9771]], "relaxed_in": "r²SCAN", "before_relaxation": {"source": "a calculated one from the Open Quantum Materials Database", "space_group": "Amm2", "cell": {"a": 5.231, "b": 3.794, "c": 19.261}, "sites": [["Sr", "2a", 0, 0, 0], ["Sr", "2a", 0, 0, 0.1848], ["Sr", "2b", 0.5, 0, 0.3881], ["Sr", "2b", 0.5, 0, 0.5716], ["Cu", "2a", 0, 0, 0.8193], ["Ag", "2b", 0.5, 0, 0.7522], ["N", "2a", 0, 0, 0.5939], ["N", "2b", 0.5, 0, 0.9778]]}}, "values": {"formation_energy_eV_per_atom": -0.438, "energy_above_hull_meV_per_atom": 104, "cohesive_energy_eV_per_atom": 3.38, "band_gap_eV": 0.0, "states_at_fermi_level_per_eV_per_atom": 0.09, "unenhanced_sommerfeld_coefficient_mJ_per_K2_per_mol_of_atoms": 0.22, "density_g_per_cm3": 4.82, "volume_Å3_per_atom": 23.68, "magnetic_order": "none", "dimensions_of_bonding": 3, "is_polar": true, "nearest_neighbours_Å": {"Sr–N": 2.56, "Cu–Ag": 2.85}, "neighbours": {"Sr1": "4 N (2 at 2.61 and 2 at 2.63 Å), 5 Sr (4 at 3.49 and 1 at 3.53 Å) and 1 Cu at 3.57 Å", "Sr2": "2 N at 2.57 Å (95° apart), 2 Cu at 3.17 Å and 4 Ag at 3.49 Å", "Sr3": "2 N at 2.56 Å (96° apart), 2 Ag at 3.21 Å, 4 Cu at 3.50 Å and 1 Sr at 3.52 Å", "Sr4": "4 N (2 at 2.61 and 2 at 2.63 Å), 5 Sr (4 at 3.49 and 1 at 3.52 Å) and 1 Ag at 3.53 Å", "Cu": "2 Ag at 2.85 Å (131° apart) and 7 Sr (2 at 3.17, 4 at 3.50 and 1 at 3.57 Å)", "Ag": "2 Cu at 2.85 Å (131° apart) and 7 Sr (2 at 3.21, 4 at 3.49 and 1 at 3.53 Å)", "N1 and N2": "6 Sr at 2.56 to 2.63 Å [NSr₆ octahedron, angles 83 to 96°]"}, "shortest_distances_of_other_pairs_Å": {"Cu–Cu": 3.79, "Ag–Ag": 3.79}, "lowest_mixture_of_other_formulas": [{"formula": "Sr2N", "space_group": "R-3m", "share_of_atoms": 0.494, "formation_energy_eV_per_atom": -0.683, "structure_is_from": "the Materials Project"}, {"formula": "Sr6Cu3N5", "space_group": "P4_2mc", "share_of_atoms": 0.239, "formation_energy_eV_per_atom": -0.617, "structure_is_from": "the Materials Project"}, {"formula": "SrAg2", "space_group": "Imma", "share_of_atoms": 0.188, "formation_energy_eV_per_atom": -0.287, "structure_is_from": "the Materials Project"}, {"formula": "SrCu13", "space_group": "Fm-3c", "share_of_atoms": 0.08, "formation_energy_eV_per_atom": -0.031, "structure_is_by_analogy": true}], "energy_above_that_mixture_meV_per_atom": 104}, "notes_on_the_results": {"notes": ["The states at the Fermi level are averaged over about 0.1 eV. Its bands overlap so little that this average may be what gives it most of them, so they and the Sommerfeld coefficient are only rough.", "Through their 4 N, Sr1 and Sr4 each share edges with 5 Sr, and corners with 10 Sr (Sr–N–Sr 93 to 179°). Through their 2 N, Sr2 and Sr3 each share an edge with 1 Sr, and corners with 8 Sr (Sr–N–Sr 95 to 179°). That count leaves out Cu and Ag.", "No moments survive from a start with parallel spins.", "It has no gap, as the valence and conduction bands overlap, by at least 0.09 eV.", "Its bands, in r²SCAN, touch or overlap only slightly, and that functional can close a real gap."]}, "run_times": {"relaxation_and_ground_state": ["The learned potential PET-MAD, first guess at the structure, which DFT may not use (8 atoms): 8 s on 4 vCPUs (AMD EPYC).", "r²SCAN single point, 4 runs (8 atoms): from 12 s (160 k-points, light settings) to 28 s (450 k-points) on 4 vCPUs (AMD EPYC), summing to 75 s.", "r²SCAN relaxation (8 atoms, 120 k-points, 5 steps): 30 s on 4 vCPUs (AMD EPYC).", "r²SCAN relaxation (8 atoms, 200 k-points, 3 steps): 10 s on 16 vCPUs (AMD EPYC).", "r²SCAN single point with band energies, 2 runs (8 atoms, 288 k-points): 19 s (bands at 222 k-points) and 22 s (bands at 669 k-points) on 16 vCPUs (AMD EPYC).", "r²SCAN single point with band energies, 2 runs (8 atoms, 288 k-points): 18 s (bands at 15 k-points) and 24 s (bands at 40 k-points) on 4 vCPUs (AMD EPYC).", "Together these used 24 vCPU-minutes."]}}